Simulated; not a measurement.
{"formula": "MgFeZn", "space_group": "Imma", "property": "electric field gradients and quadrupole couplings", "method": {"name": "r²SCAN", "program": "dft", "known_error": "In our tests on 74 crystals, none a known magnet or with a U, 83 quadrupole couplings lay typically 10% from the measured ones, but small ones can be far off, and in four salts with nearly degenerate d orbitals Fe's Mössbauer splittings were mostly 1.6 to 3 times too large."}, "notes": ["The gradients are for atoms at rest. Vzz is the tensor's principal value of largest size. A coupling is the size of eQVzz/h, for the isotope's tabulated quadrupole moment Q (Stone, IAEA, INDC(NDS)-0833, 2021).", "The gradients are those of the magnetic state, whose order, uneven filling of the orbitals or slight distortion can give a site a gradient or an asymmetry that the structure's symmetry forbids. Where it makes a site's atoms differ, the largest is given. An NQR line leaves out the hyperfine field of that order, which would split it.", "The remaining notes are on the crystal's structure and ground state.", "r²SCAN puts the magnetic metals Cr, Fe and Co too low in energy beside many of their compounds, so one that has been made can seem unstable, most of all where that element is among its competing phases.", "r²SCAN can give a metal moments that are too large, or that the real one lacks, and can choose the wrong order."], "caution": "Some of these results are doubtful; see the notes after them.", "structure": {"cell": {"a": 5.079, "b": 5.121, "c": 7.087}, "sites": [["Mg", "4e", 0, 0.25, 0.6208], ["Fe", "4c", 0.25, 0.25, 0.25], ["Zn", "4a", 0, 0, 0]], "relaxed_in": "r²SCAN", "starting_structure": "a guess, made by putting other elements into another crystal's structure, and relaxing or resizing it with learned potentials"}, "values": {"sites": {"Mg": {"Vzz_1e21_V_per_m2": -0.71, "asymmetry": 0.98, "isotope": "25Mg", "quadrupole_coupling_size_MHz": 3.39, "highest_NQR_line_MHz": 0.901}, "Fe": {"Vzz_1e21_V_per_m2": -9.49, "asymmetry": 0.01}, "Zn": {"Vzz_1e21_V_per_m2": -7.68, "asymmetry": 0.28, "Vzz_axis": "at 30° to its shortest bond (to Fe)", "isotope": "67Zn", "quadrupole_coupling_size_MHz": 22.6, "highest_NQR_line_MHz": 6.69}}}, "ground_state": {"method": "r²SCAN", "program": "dft", "energy_above_hull_meV_per_atom": 94, "magnetic_order": "antiferromagnetic"}, "notes_on_the_results": {"notes": ["At Mg and Fe, a coarser mesh of k-points may change the gradient by up to a quarter, or by 0.04 × 10²¹ V/m² where it is small.", "Where the asymmetry is near 1, Vzz's sign and axis say little."]}, "run_times": {"this_property": ["r²SCAN single point with electric field gradients, 2 runs (12 atoms, spin-polarised): 22 s (480 k-points) and 58 s (972 k-points) on 16 vCPUs."]}}